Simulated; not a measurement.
{"formula": "CsTlGeSe2S", "space_group": "P-1", "property": "Bader charges", "method": {"name": "r²SCAN+rVV10, with Bader's analysis of the density", "program": "our DFT code", "known_error": "In our tests on over 100 crystals, our DFT code's and VASP's mean charges of an element differed by 0.01 e in the median, and by about 0.3 e at most, in perchlorates, where our DFT code's match a calculation with all the electrons."}, "notes": ["A Bader charge is not an oxidation state: in a salt it's usually smaller, and in an alloy it also counts how the atoms share the space.", "Our own script averages the atoms' charges, and gives any maximum of the density on a bond between two like atoms of a non-metal or metalloid to those atoms.", "The values leave out spin–orbit coupling.", "The remaining notes are on the crystal's structure and ground state.", "The gap in r²SCAN+rVV10 is typically 20 to 30% too narrow, by our tests."], "structure": {"cell": {"a": 7.012, "b": 7.659, "c": 8.783, "alpha": 75.54, "beta": 66.57, "gamma": 63.35}, "sites": [["Cs", "2i", 0.2201, 0.4065, 0.1594], ["Tl", "2i", 0.4005, 0.8202, 0.3791], ["Ge", "2i", 0.116, 0.9558, 0.8127], ["Se", "2i", 0.1167, 0.1881, 0.5881], ["Se", "2i", 0.3102, 0.6377, 0.7349], ["S", "2i", 0.2383, 0.9981, 0.0015]], "relaxed_in": "r²SCAN+rVV10", "starting_structure": "a calculated one from the Open Quantum Materials Database"}, "values": {"mean_charges_e": {"Cs": 0.81, "Tl": 0.55, "Ge": 1.19, "Se": -0.83, "S": -0.89}, "mean_basin_volumes_Å3": {"Cs": 38.0, "Tl": 33.0, "Ge": 14.5, "Se": 38.0, "S": 31.3}}, "ground_state": {"method": "r²SCAN+rVV10", "program": "our DFT code", "energy_above_hull_meV_per_atom": 0, "magnetic_order": "none"}, "run_times": {"this_property": ["Our DFT code, r²SCAN+rVV10 single point with Bader charges (12 atoms, 120 k-points): 26 s on 16 vCPUs (Intel Xeon)."]}}